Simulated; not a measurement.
{"formula": "Sn3Se3S", "space_group": "P2_1/m", "property": "electric field gradients and quadrupole couplings", "method": {"name": "r²SCAN+rVV10", "program": "dft", "known_error": "In our tests on 74 crystals, 83 quadrupole couplings of various elements lay typically 10% from the measured ones, and within 25% four times in five, though small ones can be far off."}, "notes": ["The gradients are for atoms at rest. Vzz is the tensor's principal value of largest size. A coupling is the size of eQVzz/h, for the isotope's tabulated quadrupole moment Q (Stone, IAEA, INDC(NDS)-0833, 2021). A site's number counts its element's sites in the structure's order.", "Spin–orbit coupling is left out, which can move the gradients at and beside Sn. In our tests it moved some heavy elements' by next to nothing, and Bi's in Bi₂Se₃ by over half."], "caution": "Some of these results are doubtful; see the notes after them.", "values": {"sites": {"Sn1": {"Vzz_1e21_V_per_m2": -9.26, "asymmetry": 0.45}, "Sn2": {"Vzz_1e21_V_per_m2": 17.7, "asymmetry": 0.81}, "Sn3": {"Vzz_1e21_V_per_m2": 3.93, "asymmetry": 0.76}, "Se1": {"Vzz_1e21_V_per_m2": -20.6, "asymmetry": 0.76}, "Se2": {"Vzz_1e21_V_per_m2": -14.2, "asymmetry": 0.13}, "Se3": {"Vzz_1e21_V_per_m2": -8.45, "asymmetry": 0.08}, "S": {"Vzz_1e21_V_per_m2": 3.83, "asymmetry": 0.11, "Vzz_axis": "towards a neighbouring Sn", "isotope": "33S", "quadrupole_coupling_size_MHz": 6.42, "highest_NQR_line_MHz": 3.22}}}, "structure": {"cell": {"a": 8.949, "b": 3.948, "c": 10.568, "beta": 100.88}, "sites": [["Sn", "2e", 0.0535, 0.25, 0.2684], ["Sn", "2e", 0.6278, 0.25, 0.4466], ["Sn", "2e", 0.6583, 0.25, 0.9295], ["Se", "2e", 0.1454, 0.25, 0.9958], ["Se", "2e", 0.1686, 0.25, 0.5565], ["Se", "2e", 0.5543, 0.25, 0.1566], ["S", "2e", 0.7424, 0.25, 0.7088]], "relaxed_in": "r²SCAN+rVV10", "starting_structure": "a calculated one from the Alexandria database"}, "ground_state": {"method": "r²SCAN+rVV10", "program": "dft", "energy_above_hull_meV_per_atom": 34, "magnetic_order": "none"}, "notes_on_the_results": {"notes": ["By Löwdin's projections, S's p orbital along the axis of Vzz holds 1.47 electrons, and the two across it 1.57 each on average. These counts move charge from anions to cations, so they compare only between sites with like neighbours, and to about 0.03 electron. In our tests an imbalance of under 0.2 electron followed the gradient poorly.", "At Sn1, Sn2, Sn3, Se1, Se2 and Se3, a coarser mesh of k-points may change the gradient by up to a quarter, or by 0.04 × 10²¹ V/m² where it is small.", "Where the asymmetry is near 1, Vzz's sign and axis say little.", "The remaining notes are on the crystal's structure and ground state.", "The ground state's bands, in r²SCAN+rVV10, touch or overlap only slightly, and that functional can close a real gap."]}, "run_times": {"this_property": ["r²SCAN+rVV10 single point with electric field gradients, 2 runs (14 atoms): 20 s (240 k-points) and 32 s (480 k-points) on 16 vCPUs (AMD EPYC).", "r²SCAN+rVV10 single point (14 atoms, 240 k-points): 29 s on 16 vCPUs (AMD EPYC).", "Together these used 22 vCPU-minutes."]}}